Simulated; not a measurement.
{"formula": "ScNiIrSi2", "space_group": "I-4m2", "property": "electric field gradients and quadrupole couplings", "method": {"name": "r²SCAN", "program": "our DFT code", "known_error": "These runs use our DFT code's usual PAW data, as the ground state did."}, "notes": ["The gradients are for atoms at rest. Vzz is the tensor's principal value of largest size. A coupling is the size of eQVzz/h, for the isotope's tabulated quadrupole moment Q (Stone, IAEA, INDC(NDS)-0833, 2021).", "Spin–orbit coupling is left out, which can move the gradients at and beside Ir. In our tests it moved some heavy elements' by next to nothing, and Bi's in Bi₂Se₃ by over half.", "The gradients are those of the magnetic state, whose order, uneven filling of the orbitals or slight distortion can give a site a gradient or an asymmetry that the structure's symmetry forbids. Where it makes a site's atoms differ, the largest is given. An NQR line leaves out the hyperfine field of that order, which would split it."], "caution": "Some of these results are doubtful; see the notes after them.", "structure": {"cell": {"a": 3.856, "c": 9.878}, "sites": [["Sc", "2a", 0, 0, 0], ["Ni", "2c", 0, 0.5, 0.25], ["Ir", "2d", 0, 0.5, 0.75], ["Si", "4e", 0, 0, 0.383]], "relaxed_in": "r²SCAN", "starting_structure": "a calculated one from the Open Quantum Materials Database"}, "values": {"sites": {"Sc": {"Vzz_1e21_V_per_m2": -0.17, "asymmetry": 0.14, "isotope": "45Sc", "quadrupole_coupling_size_MHz": 0.923, "highest_NQR_line_MHz": 0.197}, "Ni": {"Vzz_1e21_V_per_m2": -0.49, "asymmetry": 0.19, "isotope": "61Ni", "quadrupole_coupling_size_MHz": 1.92, "highest_NQR_line_MHz": 0.963}, "Ir": {"Vzz_1e21_V_per_m2": -3.72, "asymmetry": 0.07, "Vzz_axis": "along c", "isotope": "191Ir", "quadrupole_coupling_size_MHz": 73.3, "highest_NQR_line_MHz": 36.7}, "Si": {"Vzz_1e21_V_per_m2": 1.2, "asymmetry": 0.83}}}, "ground_state": {"method": "r²SCAN", "program": "our DFT code", "energy_above_hull_meV_per_atom": 33, "magnetic_order": "antiferromagnetic"}, "notes_on_the_results": {"notes": ["By Löwdin's projections in our DFT code, Ir's d orbitals hold 8.18 electrons, and dxy + dx²−y² − (dxz + dyz)/2 − dz² is −0.03, with z along the axis of Vzz. These counts move charge from anions to cations, so they compare only between sites with like neighbours, and to about 0.03 electron. A positive imbalance makes Vzz more positive, but uneven p orbitals, which aren't counted, often outweigh it.", "The gradient at Ir is less sure than the known error says.", "The gradient at Ni is less sure than the known error says. In our repeats of gradients over 0.3 × 10²¹ V/m² that passed our other checks, our DFT code's and VASP's sizes differed by over a quarter at 17 of 48 sites of Ni, against 4% of the sites of most other elements.", "At Sc, Ni and Si, a coarser mesh of k-points may change the gradient by up to a quarter, or by 0.04 × 10²¹ V/m² where it is small.", "Where the asymmetry is near 1, Vzz's sign and axis say little.", "The remaining notes are on the crystal's structure and ground state.", "DFT often gives a metal weak moments that the real one lacks, so this one's may not be real."]}, "run_times": {"this_property": ["Our DFT code, r²SCAN single point with electric field gradients (10 atoms, 2,640 k-points, spin-polarised): 3.3 min on 16 vCPUs (Intel Xeon).", "Our DFT code, r²SCAN single point with electric field gradients on a coarser k-mesh as a check (10 atoms, 1,344 k-points, spin-polarised): 88 s on 16 vCPUs (Intel Xeon).", "Our DFT code, r²SCAN single point (10 atoms, 600 k-points, spin-polarised): 30 s on 16 vCPUs (AMD EPYC).", "Together these used 84 vCPU-minutes."]}}